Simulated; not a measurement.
{"formula": "C16H15FN2O4", "space_group": "P-1", "property": "band gap", "method": {"name": "HSE06, without phonons or spin–orbit coupling, but for the values that name the coupling", "program": "dft", "known_error": "In our tests on crystals of molecules or rare-gas atoms, HSE06's gap was 2 to 4.6 eV narrower than our G₀W₀'s and 3.8 narrower than one measured band gap, though 0.3 above one edge of absorption."}, "notes": ["HSE06's band edges were sought on its k-mesh, at points where the ground state's bands lie at or near their edges, and where its own levels pointed to a narrower gap. So a place that symmetry doesn't fix is usually taken from those bands, and is only rough.", "Coordinates of k are in the reciprocal axes of the conventional cell."], "values": {"band_gap_eV": 4.17, "gap_type": "indirect, but nearly direct", "valence_top_at": "zone-boundary point k = (0, 0.5, 0)", "conduction_bottom_at": "zone-boundary point k = (0, 0.5, −0.5)", "least_direct_gap_eV": 4.18, "least_direct_gap_at": "near k = (0.21, 0.33, −0.22)", "band_gap_with_spin_orbit_eV": 4.17}, "structure": {"cell": {"a": 7.949, "b": 9.857, "c": 9.953, "alpha": 96.33, "beta": 103.7, "gamma": 98.79}, "sites": [["C", "2i", 0.0335, 0.1548, 0.3181], ["C", "2i", 0.0248, 0.7025, 0.0667], ["C", "2i", 0.0706, 0.3363, 0.7141], ["C", "2i", 0.0834, 0.6835, 0.2216], ["C", "2i", 0.1237, 0.4621, 0.6714], ["C", "2i", 0.1308, 0.8725, 0.9176], ["C", "2i", 0.1705, 0.2322, 0.7061], ["C", "2i", 0.184, 0.7909, 0.0367], ["C", "2i", 0.2204, 0.8152, 0.2809], ["C", "2i", 0.2778, 0.4875, 0.6272], ["C", "2i", 0.2773, 0.8775, 0.1785], ["C", "2i", 0.2878, 0.8585, 0.4242], ["C", "2i", 0.3116, 0.6985, 0.0013], ["C", "2i", 0.3248, 0.2552, 0.6631], ["C", "2i", 0.3774, 0.384, 0.6277], ["C", "2i", 0.4325, 0.3098, 0.0741], ["H", "2i", 0.0232, 0.3949, 1.0047], ["H", "2i", 0.0461, 0.5432, 0.6755], ["H", "2i", 0.08, 0.2367, 0.9446], ["H", "2i", 0.0794, 0.8898, 0.6464], ["H", "2i", 0.1151, 0.241, 0.3947], ["H", "2i", 0.11, 0.0758, 0.2974], ["H", "2i", 0.1312, 0.1334, 0.7386], ["H", "2i", 0.1471, 0.5927, 0.2305], ["H", "2i", 0.3216, 0.586, 0.5962], ["H", "2i", 0.3462, 0.2417, 0.1181], ["H", "2i", 0.4035, 0.1754, 0.6575], ["H", "2i", 0.3626, 0.3338, 0.9744], ["H", "2i", 0.4229, 0.0233, 0.1038], ["H", "2i", 0.4842, 0.0353, 0.2852], ["H", "2i", 0.4926, 0.406, 0.1449], ["O", "2i", 0.0261, 0.7858, 0.8073], ["O", "2i", 0.1757, 0.996, 0.9205], ["O", "2i", 0.3058, 0.5806, 0.0238], ["O", "2i", 0.4323, 0.7673, 0.948], ["N", "2i", 0.3401, 0.8913, 0.5447], ["N", "2i", 0.4026, 0.9879, 0.1909], ["F", "2i", 0.467, 0.591, 0.4058]], "relaxed_in": "r²SCAN+rVV10", "starting_structure": "a measured one from the Crystallography Open Database"}, "ground_state": {"method": "r²SCAN+rVV10", "program": "dft", "energy_above_hull_meV_per_atom": 262, "band_gap_eV": 3.31, "magnetic_order": "none"}, "notes_on_the_results": {"notes": ["Spin–orbit coupling doesn't change the gap in r²SCAN on this structure, and so is taken not to change HSE06's."]}, "run_times": {"this_property": ["HSE06 single point with band energies (76 atoms, 12 k-points, bands at 7 k-points): 66 s on 32 vCPUs (Intel Xeon).", "r²SCAN single point, 2 runs (76 atoms): 16 s (12 k-points) and 51 s (60 k-points) on 16 vCPUs (Intel Xeon).", "r²SCAN single point with band energies, 3 runs (76 atoms, 12 k-points): from 19 s (bands at 15 k-points) to 1.7 min (bands at 76 k-points) on 16 vCPUs (Intel Xeon), summing to 2.5 min.", "r²SCAN+SOC single point with band energies (76 atoms, 12 k-points, with a search for the band edges over many further k-points): 42 s on 16 vCPUs (Intel Xeon).", "Together these used 1.7 vCPU-hours.", "Of these, the runs added for a study of the band edges with spin–orbit coupling (methods run: r²SCAN, r²SCAN+SOC) used 69 vCPU-minutes.", "A calculation may also rest on runs that weren't added for it."]}}